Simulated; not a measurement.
{"material": "amorphous Zr₃₆Hf₃₄La₃₀ oxide", "family": "amorphous high-κ oxides", "design": {"base": "Hf", "second": "Zr", "second_percent": 36, "third": "La", "third_percent": 30, "fourth": null, "fourth_percent": 0, "nitrogen": 0}, "nominal_atomic_percent": {"Hf": 11.93, "La": 10.53, "O": 64.91, "Zr": 12.63}, "method": "The learned potential PET-MAD-S 1.6 cooled 6 melts of about 100 atoms (starting temperature 4100 to 4500 K) at 91 to 99 K/ps, with its pressure corrected to DFT's, to 45% of their starting temperature, and then to 300 K in a few ps. r²SCAN+rVV10 then relaxed each glass's atoms and volume at 0 K. Springs kept the hot anions from pairing. So fast a quench leaves more disorder than a real glass has, and the composition may really crystallise or unmix. VASP then calculated the cells in r²SCAN+rVV10 at one k-point, without spin. A cell counts as relaxed if no force is over 0.15 eV/Å. A learned potential proposes how the ions follow a strain or a field, and directions in which it slides are pinned. That can leave one cell's modulus a fifth too high. The moduli are Voigt's averages, an upper bound. Neighbours are counted within 1.32 times the cation's usual distance to its three nearest anions, and their means are over the cations. The mean bond length averages each kind of bond's median. The formation energy is from the elements' crystals and molecules, whose runs had their own cutoff and k-meshes, with no correction. The electrons' responses are plain r²SCAN's. The spectrum is of independent electrons on a finer mesh, with the empty bands raised by HSE06's shift. Tauc's line is fitted where α is 30,000 to 200,000 per cm, and no gap is given where it ends well below the cells' lowest transitions. The index is at 633 nm, from ε∞ in a finite field, with that spectrum's dispersion.", "check_against_measurements": {"summary": "Against measurements on dense films and bulk glasses of oxides and oxynitrides, this method's mean error, and its root-mean-square error in a change, were: density 1% low and 5% (45 cases); Young's modulus 18% low and 21% (29 cases); index 1% high and 3% (34 cases); dielectric constant κ 3% low and 37% (76 cases); Tauc gap 13% low and 23% (31 cases, and 1 with no value). Over amorphous materials of all sorts, they were 1% high and 2% for 50 bond lengths, and 1% high and 13% for 53 coordination numbers. No formation energy or thermal conductivity was compared.", "properties": {"density": {"bar": "met", "least_change_taken_as_resolved": "12%"}, "Young's modulus": {"bar": "missed, with an error in a change of 21% (23% among films), against a bar of 11% and 64% for predicting no change", "least_change_taken_as_resolved": "26%"}, "refractive index": {"bar": "missed, with an error in a change of 4.1% among films, against a bar of 3.5% and 19% for predicting no change", "least_change_taken_as_resolved": "7%"}, "dielectric constant κ": {"bar": "missed, with an error in a change of 37% (45% among films), against a bar of 15% and 90% for predicting no change", "least_change_taken_as_resolved": "57%"}, "Tauc gap": {"bar": "missed, with an error in a change of 23%, against a bar of 9% and 39% for predicting no change", "least_change_taken_as_resolved": "26%"}, "mean bond length": {"bar": "missed, with an error in a change of 2.7% among films, against a bar of 2% and 22% for predicting no change", "least_change_taken_as_resolved": "4%"}, "mean coordination number": {"bar": "missed, with an error in a change of 13% (15% among films), against a bar of 10% and 69% for predicting no change", "least_change_taken_as_resolved": "17%"}}}, "known_limit": "In the comparison with measurements, five of nine films with much La or Zr had a calculated κ of 1.6 to 1.8 times the measured one, though two of LaLuO₃ had a third too little. So a rise in κ that comes from adding either may not be real.", "density_g_per_cm3": {"mean": 6.941, "standard_error": 0.06, "cells": 6}, "youngs_modulus_gpa": {"mean": 116.28, "standard_error": 4.909, "cells": 6}, "refractive_index": {"mean": 2.101, "standard_error": 0.013, "cells": 4}, "static_dielectric_constant": {"mean": 23.558, "standard_error": 0.28, "cells": 4}, "tauc_gap_ev": {"mean": 5.25, "standard_error": 0.072, "cells": 4}, "mean_coordination": {"mean": 6.51, "standard_error": 0.07, "cells": 6}, "mean_bond_length_angstrom": {"mean": 2.246, "standard_error": 0.006, "cells": 6}, "formation_energy_ev_per_atom": {"mean": -3.718, "standard_error": 0.009, "cells": 6}, "reuss_lower_bound_on_youngs_modulus_gpa": 103.53, "neighbours": {"Hf": {"O": {"number": 6.0, "median_distance_angstrom": 2.095}}, "La": {"O": {"number": 7.435, "median_distance_angstrom": 2.513}}, "O": {"Hf": {"number": 1.111, "median_distance_angstrom": 2.095}, "La": {"number": 1.185, "median_distance_angstrom": 2.513}, "Zr": {"number": 1.219, "median_distance_angstrom": 2.124}}, "Zr": {"O": {"number": 6.237, "median_distance_angstrom": 2.124}}}, "spectrum": {"note": "Near and below the gap it includes the defect states that so fast a quench leaves.", "photon_energy_ev": [4.3, 4.8, 5.3, 5.8, 6.3, 6.8, 7.3, 7.8, 8.3], "epsilon_2": [0.0, 0.001, 0.061, 0.507, 1.71, 3.456, 4.78, 5.14, 5.214]}, "notes_on_the_results": {"remarks": ["HSE06's highest filled and lowest empty levels at Γ, which may be a defect's, lie 5.21, 5.34, 5.02, 4.87 eV apart in the cells. It puts the six levels on each side of the gap 1.13 eV further apart, on average, than r²SCAN does.", "Tauc's line is fitted to the cells' mean r²SCAN spectrum of independent electrons, raised by that much, where α is 30,000 to 200,000 cm⁻¹. α first reaches 10,000 cm⁻¹ at 5.40 eV and 100,000 cm⁻¹ at 6.00 eV.", "The cells' own indices are 2.103, 2.069, 2.100, 2.134, and those cells' mean density is 6.958 g/cm³."]}, "run_times": ["melt and quench on the learned potential PET-MAD-S 1.6 (with VASP's single points, to correct its pressure), 6 runs (97 to 102 atoms): 5,037 to 9,894 s each on 4 vCPUs (AMD EPYC).", "r²SCAN+rVV10 relaxation in VASP, 6 runs (97 to 102 atoms): 474 to 1,814 s each on 16 vCPUs (AMD EPYC, Intel Xeon).", "r²SCAN response to a field in VASP, 4 runs (97 to 102 atoms): 2,127 to 4,084 s each on 16 vCPUs (AMD EPYC, Intel Xeon).", "r²SCAN+rVV10 force constants in VASP, 4 runs (97 to 102 atoms): 899 to 1,404 s each on 16 vCPUs (AMD EPYC, Intel Xeon).", "r²SCAN+rVV10 elastic constants in VASP, 6 runs (97 to 102 atoms): 1,483 to 3,264 s each on 16 vCPUs (AMD EPYC, Intel Xeon).", "HSE06 levels in VASP, 4 runs (97 to 102 atoms): 374 to 508 s each on 16 vCPUs (AMD EPYC, Intel Xeon).", "r²SCAN optical spectrum in VASP, 4 runs (97 to 102 atoms): 827 to 1,384 s each on 16 vCPUs (AMD EPYC, Intel Xeon)."]}